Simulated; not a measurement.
{"formula": "SrAg8Te6", "space_group": "R-3", "property": "orbital make-up of the electronic states", "method": {"name": "r²SCAN+rVV10, with Löwdin's projections of the states", "program": "our DFT code", "known_error": "In our tests on 61 crystals, our DFT code and VASP agreed within 0.05 eV on a centre and 1 point on a share nine times in ten, but another choice of orbitals often changes a share by 10 to 60% of itself, and typically moves a centre by 0.1 eV, or by 0.3 for an early metal's d and 0.7 for a metal's p."}, "notes": ["Our DFT code projects the states on free atoms' orbitals, made orthogonal by Löwdin's method, and our own script averages over energy, so counts and shares are approximate.", "A shell's centre is the mean energy of the middle 80% of its filled states, over all its element's atoms, and its marks are the means around their 10% and 90% points. Its count includes its share of the bonds, so a formally empty shell has one too.", "Energies are from the Fermi level, and states are counted down to −12 eV, or −17 for Te 5s and Te 5p. A shell may have gaps between its marks, so its centre is a mean and needn't be a level. Weight in a distant band can pull a mark far out, and the centre too.", "Densities of states are of both spins, and are converged to about 5%, except beside narrow peaks and in dips. Those at the Fermi level are averaged over about 0.1 eV, so beside a steep edge they take in its tail.", "The rest of the states lies in shells that aren't named, such as most elements' outer s, or in no orbital, as between the atoms. Most metals' empty p shells aren't projected on, so their neighbours' counts and shares take in part of that weight.", "The empty d shell of Sr is projected on for the shares, and not for the counts.", "The d shell of Sr is wide enough to take in part of the neighbours' states, so its weight at the Fermi level can be too high.", "These states are calculated without spin–orbit coupling, which would split Te 5p."], "structure": {"cell": {"a": 7.669, "c": 23.465}, "sites": [["Ag", "6c", 0, 0, 0.4357], ["Ag", "18f", 0.0287, 0.2589, 0.1385], ["Sr", "3a", 0, 0, 0], ["Te", "18f", 0.005, 0.297, 0.2578]], "relaxed_in": "r²SCAN+rVV10", "starting_structure": "a calculated one from the Alexandria database"}, "values": {"filled_shells": {"Ag 4d": {"electrons_per_atom": 9.9, "centre_eV": -4.18, "lower_mark_eV": -5.2, "upper_mark_eV": -2.9}, "Te 5s": {"electrons_per_atom": 1.9, "centre_eV": -10.91, "lower_mark_eV": -11.4, "upper_mark_eV": -6.9}, "Te 5p": {"electrons_per_atom": 4.7, "centre_eV": -2.2, "lower_mark_eV": -5.0, "upper_mark_eV": -0.4}}, "states_at_the_fermi_level_per_eV_per_atom": 0.59, "mean_states_per_eV_per_atom_in_ranges_from_the_fermi_level": {"−1.5 to 0 eV": 0.73, "−0.3 to 0 eV": 0.69, "0 to 0.3 eV": 0.34, "0 to 1.5 eV": 0.089}, "shares_at_the_fermi_level_percent": {"Te 5p": 76, "Ag 4d": 16, "Sr 4d": 3, "Te 5s": 1, "the rest": 4}, "states_at_the_fermi_level_per_eV_per_atom_of_its_element": {"Ag 4d": 0.18, "Sr 4d": 0.26, "Te 5s": 0.011, "Te 5p": 1.12}}, "ground_state": {"method": "r²SCAN+rVV10", "program": "our DFT code", "energy_above_hull_meV_per_atom": 70, "magnetic_order": "none"}, "notes_on_the_results": {"notes": ["Within 1.5 eV of the Fermi level the density of states, per eV and atom and averaged over about 0.1 eV, is highest (0.85) at −1.15 eV. It stays above half of that from −2.23 to +0.08 eV, which reaches beyond those 1.5 eV. Within 1.5 eV of the Fermi level it is lowest (0.000) at +1.15 eV.", "The remaining notes are on the crystal's structure and ground state.", "The ground state's Fermi level lies about 0.6 eV below a gap of about 1.0 eV, with 2 holes between them for every 15 atoms."]}, "run_times": {"this_property": ["Our DFT code, r²SCAN+rVV10 single point with density of states, 2 runs (15 atoms, 6×6×6 k-mesh, 11×11×11 k-mesh for the density of states): 2.1 to 2.3 min each on 16 vCPUs (Intel Xeon).", "Of these, the runs added for the analysis of the shells (methods run: r²SCAN+rVV10) used 37 vCPU-minutes.", "Of these, the runs added for the analysis of the Fermi level (methods run: r²SCAN+rVV10) used 34 vCPU-minutes.", "A calculation may also rest on runs that weren't added for it."]}}